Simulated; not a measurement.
{"material": "Rh(001) on ZrO₂(−111) (baddeleyite structure)", "family": "metal films on oxides and halides", "design": {"metal": "Rh(001)", "substrate": "ZrO2(-111)"}, "interface": "Rh(001) on ZrO₂(−111) (baddeleyite structure)", "metal_structure": "fcc", "model": "A clean film on a clean face, at 0 K. It is strained to a common cell with at least six of its atoms to a layer, and never to a smaller one or a multiple of that, even where the two lattices match, so it usually meets the face at many different sites. The work of adhesion is the work to part them, or twice the metal's surface energy if that is less. The contact angle follows from it by the Young–Dupré equation.", "method": "r²SCAN+rVV10 with PAW at 450 eV, in the DFT code. The learned potential PET-MAD searched for the face's reconstruction and the film's placing, and DFT relaxed the lowest that it found, with the ceramic's lower half held and the film's outer layers rigid. There is no dipole correction. Each material's crystal and surface energy, and an insulator's band edges, were calculated once beforehand, and aren't among this design's timed runs.", "check_against_measurements": {"summary": "The work of adhesion was compared with published wetting, mostly read at second hand (Harding 1970, Ogino 1973, Li 1992, Gladkikh 2015, and others). Nearly all is of liquid drops, whose works were divided by 0.78, the median ratio of the liquids' measured tensions to the calculated surface energies. On 46 pairs, changes were 0.73 J/m² off, against 0.84 for predicting none, but changes of substrate alone were no better than predicting none, and Fe, Co and Ni on silica came out about 1 J/m² too low. So the least change is supported only for a change of metal. A single contact angle, fitted to all pairs, does better, at 0.60. Pairs that reacted in the laboratory were left out, though some are allowed here, such as Ti on MgO. The angle was not scored, and the height and the barrier are unchecked. Three pairs that were found later, on Y₂O₃ and BaTiO₃, were missed by 0.4 to 0.6 J/m², and leave those figures nearly as they are. Only 16 of the listed crystals were compared, so the rest are unchecked, as are films of Sb, Bi and compounds.", "properties": {"work of adhesion": {"bar": "missed, with an error in a change of 0.73 J/m² where at most 0.45 was allowed, and 73% of signs right where 80% were needed", "least_change_taken_as_resolved": "0.8 J/m²"}}, "failed": {"a work of adhesion's change between two substrates": "an error in a change of 0.68 J/m², against a bar of 0.45 and 0.60 for predicting no change"}}, "work_of_adhesion_J_per_m2": 1.65, "work_to_part_J_per_m2": 1.65, "work_to_part_before_sides_relax_J_per_m2": 2.17, "work_to_part_by_PET_MAD_J_per_m2": 1.02, "given_back_as_sides_relax_J_per_m2": {"film": 0.07, "ceramic": 0.45}, "contact_angle_degrees": 118, "metal_surface_energy_J_per_m2": 3.08, "ceramic_surface_energy_mean_of_both_faces_J_per_m2": 1.38, "first_layer_above_highest_ceramic_atom_angstrom": 1.52, "first_layer_to_nearest_ceramic_atom": {"Rh–O": {"least_angstrom": 2.02, "mean_angstrom": 2.48, "film_atoms": 18, "film_atoms_near_the_least": 11, "near_means_within_angstrom": 0.35}, "Rh–Zr": {"least_angstrom": 2.72, "mean_angstrom": 3.06, "film_atoms": 18, "film_atoms_near_the_least": 12, "near_means_within_angstrom": 0.35}}, "in_the_top_angstrom_of_a_cell_of_the_bare_face": "4 O and 1 Zr", "area_angstrom2": 133.0, "film_principal_strains": [0.0497, -0.0186], "angle_as_laid_between_film_shortest_in_plane_bond_and_face_shortest_repeat_degrees": 15.4, "k_mesh": [4, 2, 1], "electron_barrier_with_HSE06_edges_eV": 2.06, "ceramic_HSE06_gap_on_its_mesh_eV": 5.23, "barrier_range_over_the_middle_atoms_eV": 0.8, "barrier_definition": "The bulk's HSE06 conduction edge, lined up on the electrostatic potential at the slab's middle atoms, less the slab's r²SCAN+rVV10 Fermi level. The range is the span of those atoms' line-ups. That span is between single sites of a thin, relaxed slab, and isn't the mean's error. In 173 test designs the innermost atoms alone moved the mean by at most about 0.25 eV.", "bulk_HSE06_and_r2SCAN_edges_seconds_on_16_CPUs": 103, "crystals": ["ZrO₂ is indexed in P21/c, with a = 5.131 Å, b = 5.232 Å, c = 5.290 Å, β = 99.2°, as DFT relaxed it."], "structure_relaxed_by_PET_MAD": {"cell_angstrom": [[-3.5, 6.566, 0.0], [-16.764, -6.566, 0.0], [0.0, 0.0, 27.005]], "elements": ["O", "O", "O", "O", "O", "O", "O", "O", "O", "Zr", "Zr", "Zr", "O", "O", "O", "Zr", "Zr", "Zr", "Zr", "Zr", "Zr", "O", "O", "O", "Zr", "Zr", "Zr", "O", "O", "O", "O", "O", "O", "O", "O", "O", "O", "O", "O", "O", "O", "O", "O", "O", "O", "Zr", "Zr", "Zr", "O", "O", "O", "Zr", "Zr", "Zr", "Zr", "Zr", "Zr", "O", "O", "O", "Zr", "Zr", "Zr", "O", "O", "O", "O", "O", "O", "O", "O", "O", "O", "O", "O", "O", "O", "O", "O", "O", "O", "Zr", "Zr", "Zr", "O", "O", "O", "Zr", "Zr", "Zr", "Zr", "Zr", "Zr", "O", "O", "O", "Zr", "Zr", "Zr", "O", "O", "O", "O", "O", "O", "O", "O", "O", "Rh", "Rh", "Rh", "Rh", "Rh", "Rh", "Rh", "Rh", "Rh", "Rh", "Rh", "Rh", "Rh", "Rh", "Rh", "Rh", "Rh", "Rh", "Rh", "Rh", "Rh", "Rh", "Rh", "Rh", "Rh", "Rh", "Rh", "Rh", "Rh", "Rh", "Rh", "Rh", "Rh", "Rh", "Rh", "Rh", "Rh", "Rh", "Rh", "Rh", "Rh", "Rh", "Rh", "Rh", "Rh", "Rh", "Rh", "Rh", "Rh", "Rh", "Rh", "Rh", "Rh", "Rh", "Rh", "Rh", "Rh", "Rh", "Rh", "Rh", "Rh", "Rh", "Rh", "Rh", "Rh", "Rh", "Rh", "Rh", "Rh", "Rh", "Rh", "Rh"], "positions_angstrom": [[-11.781, 1.572, 5.5], [-5.027, 1.572, 5.5], [-15.036, -4.994, 5.5], [-8.807, 2.448, 5.938], [-2.052, 2.448, 5.938], [-12.062, -4.118, 5.938], [-6.785, -0.765, 6.017], [-3.531, 5.801, 6.017], [-13.54, -0.765, 6.017], [-6.798, 1.498, 6.373], [-16.807, -5.068, 6.373], [-13.553, 1.498, 6.373], [-6.641, 3.634, 6.358], [-16.65, -2.932, 6.358], [-9.896, -2.932, 6.358], [-8.654, 4.407, 6.643], [-18.663, -2.158, 6.643], [-11.909, -2.158, 6.643], [-5.319, 5.115, 6.913], [-15.328, -1.451, 6.913], [-8.573, -1.451, 6.913], [-3.784, -0.566, 6.698], [-17.293, -0.566, 6.698], [-10.539, -0.566, 6.698], [-10.41, 1.501, 6.938], [-3.656, 1.501, 6.938], [-13.665, -5.064, 6.938], [-10.614, 3.671, 7.44], [-3.859, 3.671, 7.44], [-13.868, -2.895, 7.44], [-8.41, 0.525, 7.634], [-1.655, 0.525, 7.634], [-15.164, 0.525, 7.634], [-12.379, 1.45, 7.989], [-5.624, 1.45, 7.989], [-15.634, -5.116, 7.989], [-8.408, 4.09, 8.623], [-18.417, -2.476, 8.623], [-11.662, -2.476, 8.623], [-5.605, 4.805, 9.0], [-15.614, -1.76, 9.0], [-8.859, -1.76, 9.0], [-10.139, 1.708, 9.226], [-3.384, 1.708, 9.226], [-13.394, -4.858, 9.226], [-6.884, -2.649, 9.546], [-3.63, 3.917, 9.546], [-13.639, -2.649, 9.546], [-6.666, -0.604, 9.634], [-3.412, 5.962, 9.634], [-13.421, -0.604, 9.634], [-8.634, 0.29, 9.808], [-1.88, 0.29, 9.808], [-15.389, 0.29, 9.808], [-12.12, 0.954, 9.969], [-5.365, 0.954, 9.969], [-15.375, -5.611, 9.969], [-7.319, 1.859, 10.132], [-17.351, -4.716, 10.149], [-14.071, 1.847, 10.139], [-7.124, 3.887, 10.256], [-17.128, -2.685, 10.24], [-10.371, -2.695, 10.243], [-3.859, -0.458, 10.575], [-17.352, -0.468, 10.557], [-10.6, -0.478, 10.57], [-11.879, 2.976, 10.813], [-5.14, 3.019, 10.838], [-15.144, -3.581, 10.782], [-9.058, 3.743, 11.153], [-2.331, 3.79, 11.159], [-12.313, -2.839, 11.142], [-1.666, -0.216, 11.84], [-15.158, -0.114, 11.827], [-8.424, -0.102, 11.831], [-12.325, 0.683, 12.182], [-5.626, 0.726, 12.171], [-15.588, -5.843, 12.146], [-6.89, 4.162, 12.425], [-16.856, -2.427, 12.358], [-10.13, -2.48, 12.382], [-3.651, -0.177, 12.709], [-17.132, -0.242, 12.697], [-10.375, -0.247, 12.714], [-10.186, 1.785, 13.042], [-3.479, 1.859, 12.888], [-13.454, -4.782, 13.027], [-12.14, 2.681, 13.012], [-5.442, 2.722, 13.016], [-15.424, -3.867, 12.981], [-8.856, 3.413, 13.19], [-2.064, 3.372, 13.159], [-12.098, -3.218, 13.151], [-7.324, -2.328, 13.209], [-4.135, 4.237, 13.645], [-14.065, -2.338, 13.194], [-3.835, 6.364, 13.418], [-13.858, -0.286, 13.391], [-7.138, -0.26, 13.417], [-7.34, 1.96, 13.719], [-17.365, -4.63, 13.525], [-14.067, 1.89, 13.724], [-5.193, -1.119, 13.839], [-18.687, -1.18, 13.681], [-11.897, -1.214, 13.85], [-2.352, -0.202, 14.36], [-15.808, -0.474, 14.35], [-9.084, -0.596, 14.3], [-17.952, 5.582, 15.958], [-16.222, 2.316, 15.957], [-17.11, -0.254, 15.951], [-18.83, 2.993, 15.959], [-19.715, 0.483, 15.95], [-20.644, -2.196, 15.792], [-21.469, 3.706, 15.953], [-22.386, 1.188, 15.919], [-23.243, -1.417, 15.905], [-24.111, -3.939, 15.733], [-25.039, 1.88, 15.9], [-25.866, -0.657, 15.86], [-26.774, -3.228, 15.94], [-27.668, -5.706, 15.953], [-28.508, 0.112, 16.0], [-29.39, -2.425, 15.854], [-13.475, 1.646, 15.723], [-15.34, 4.836, 15.858], [-12.72, -0.045, 17.703], [-14.452, 3.219, 17.704], [-15.325, 0.657, 17.763], [-17.066, 3.947, 17.734], [-17.943, 1.376, 17.772], [-18.85, -1.188, 17.696], [-19.736, 4.635, 17.788], [-20.629, 2.085, 17.734], [-21.462, -0.492, 17.738], [-22.391, -3.041, 17.727], [-23.266, 2.814, 17.716], [-24.133, 0.26, 17.765], [-24.961, -2.331, 17.683], [-25.928, -4.815, 17.763], [-26.768, 0.966, 17.71], [-27.638, -1.564, 17.76], [-28.634, -4.078, 17.687], [-30.348, -0.819, 17.768], [-17.949, 5.561, 19.611], [-16.199, 2.279, 19.611], [-17.09, -0.275, 19.611], [-18.84, 3.008, 19.611], [-19.73, 0.455, 19.611], [-20.621, -2.099, 19.611], [-21.48, 3.738, 19.611], [-22.37, 1.184, 19.611], [-23.261, -1.369, 19.611], [-24.152, -3.922, 19.611], [-25.011, 1.914, 19.611], [-25.901, -0.64, 19.611], [-26.792, -3.193, 19.611], [-27.682, -5.746, 19.611], [-28.542, 0.09, 19.611], [-29.432, -2.463, 19.611], [-13.559, 1.549, 19.611], [-15.309, 4.832, 19.611], [-12.684, -0.092, 21.505], [-14.434, 3.19, 21.505], [-15.324, 0.637, 21.505], [-17.074, 3.92, 21.505], [-17.965, 1.367, 21.505], [-18.855, -1.187, 21.505], [-19.715, 4.65, 21.505], [-20.605, 2.096, 21.505], [-21.496, -0.457, 21.505], [-22.386, -3.01, 21.505], [-23.246, 2.826, 21.505], [-24.136, 0.272, 21.505], [-25.026, -2.281, 21.505], [-25.917, -4.834, 21.505], [-26.776, 1.002, 21.505], [-27.667, -1.552, 21.505], [-28.557, -4.105, 21.505], [-30.307, -0.822, 21.505]]}, "structure_relaxed_by_DFT": {"cell_angstrom": [[-3.5, 6.566, 0.0], [-16.764, -6.566, 0.0], [0.0, 0.0, 27.005]], "elements": ["O", "O", "O", "O", "O", "O", "O", "O", "O", "Zr", "Zr", "Zr", "O", "O", "O", "Zr", "Zr", "Zr", "Zr", "Zr", "Zr", "O", "O", "O", "Zr", "Zr", "Zr", "O", "O", "O", "O", "O", "O", "O", "O", "O", "O", "O", "O", "O", "O", "O", "O", "O", "O", "Zr", "Zr", "Zr", "O", "O", "O", "Zr", "Zr", "Zr", "Zr", "Zr", "Zr", "O", "O", "O", "Zr", "Zr", "Zr", "O", "O", "O", "O", "O", "O", "O", "O", "O", "O", "O", "O", "O", "O", "O", "O", "O", "O", "Zr", "Zr", "Zr", "O", "O", "O", "Zr", "Zr", "Zr", "Zr", "Zr", "Zr", "O", "O", "O", "Zr", "Zr", "Zr", "O", "O", "O", "O", "O", "O", "O", "O", "O", "Rh", "Rh", "Rh", "Rh", "Rh", "Rh", "Rh", "Rh", "Rh", "Rh", "Rh", "Rh", "Rh", "Rh", "Rh", "Rh", "Rh", "Rh", "Rh", "Rh", "Rh", "Rh", "Rh", "Rh", "Rh", "Rh", "Rh", "Rh", "Rh", "Rh", "Rh", "Rh", "Rh", "Rh", "Rh", "Rh", "Rh", "Rh", "Rh", "Rh", "Rh", "Rh", "Rh", "Rh", "Rh", "Rh", "Rh", "Rh", "Rh", "Rh", "Rh", "Rh", "Rh", "Rh", "Rh", "Rh", "Rh", "Rh", "Rh", "Rh", "Rh", "Rh", "Rh", "Rh", "Rh", "Rh", "Rh", "Rh", "Rh", "Rh", "Rh", "Rh"], "positions_angstrom": [[-11.781, 1.572, 5.5], [-5.027, 1.572, 5.5], [-15.036, -4.994, 5.5], [-8.807, 2.448, 5.938], [-2.052, 2.448, 5.938], [-12.062, -4.118, 5.938], [-6.785, -0.765, 6.017], [-3.531, 5.801, 6.017], [-13.54, -0.765, 6.017], [-6.798, 1.498, 6.373], [-16.807, -5.068, 6.373], [-13.553, 1.498, 6.373], [-6.641, 3.634, 6.358], [-16.65, -2.932, 6.358], [-9.896, -2.932, 6.358], [-8.654, 4.407, 6.643], [-18.663, -2.158, 6.643], [-11.909, -2.158, 6.643], [-5.319, 5.115, 6.913], [-15.328, -1.451, 6.913], [-8.573, -1.451, 6.913], [-3.784, -0.566, 6.698], [-17.293, -0.566, 6.698], [-10.539, -0.566, 6.698], [-10.41, 1.501, 6.938], [-3.656, 1.501, 6.938], [-13.665, -5.064, 6.938], [-10.614, 3.671, 7.44], [-3.859, 3.671, 7.44], [-13.868, -2.895, 7.44], [-8.41, 0.525, 7.634], [-1.655, 0.525, 7.634], [-15.164, 0.525, 7.634], [-12.379, 1.45, 7.989], [-5.624, 1.45, 7.989], [-15.634, -5.116, 7.989], [-8.408, 4.09, 8.623], [-18.417, -2.476, 8.623], [-11.662, -2.476, 8.623], [-5.605, 4.805, 9.0], [-15.614, -1.76, 9.0], [-8.859, -1.76, 9.0], [-10.139, 1.708, 9.226], [-3.384, 1.708, 9.226], [-13.394, -4.858, 9.226], [-6.884, -2.649, 9.546], [-3.63, 3.917, 9.546], [-13.639, -2.649, 9.546], [-6.666, -0.604, 9.634], [-3.412, 5.962, 9.634], [-13.421, -0.604, 9.634], [-8.634, 0.29, 9.808], [-1.88, 0.29, 9.808], [-15.389, 0.29, 9.808], [-12.12, 0.954, 9.969], [-5.365, 0.954, 9.969], [-15.375, -5.611, 9.969], [-7.332, 1.857, 10.125], [-17.356, -4.716, 10.143], [-14.074, 1.849, 10.131], [-7.12, 3.884, 10.256], [-17.129, -2.684, 10.244], [-10.373, -2.699, 10.24], [-3.868, -0.466, 10.556], [-17.354, -0.473, 10.54], [-10.605, -0.482, 10.555], [-11.879, 2.979, 10.798], [-5.146, 3.009, 10.811], [-15.147, -3.584, 10.762], [-9.068, 3.745, 11.142], [-2.333, 3.8, 11.145], [-12.314, -2.83, 11.124], [-1.664, -0.259, 11.808], [-15.166, -0.121, 11.802], [-8.43, -0.118, 11.82], [-12.327, 0.685, 12.161], [-5.632, 0.708, 12.159], [-15.565, -5.861, 12.136], [-6.889, 4.134, 12.405], [-16.849, -2.427, 12.347], [-10.133, -2.489, 12.366], [-3.648, -0.197, 12.696], [-17.128, -0.254, 12.695], [-10.38, -0.26, 12.696], [-10.182, 1.756, 13.039], [-3.468, 1.841, 12.815], [-13.443, -4.782, 12.997], [-12.153, 2.68, 12.995], [-5.436, 2.703, 13.009], [-15.421, -3.874, 12.971], [-8.848, 3.38, 13.165], [-2.054, 3.341, 13.134], [-12.103, -3.225, 13.134], [-7.321, -2.355, 13.226], [-4.131, 4.212, 13.614], [-14.076, -2.332, 13.153], [-3.818, 6.351, 13.387], [-13.858, -0.288, 13.354], [-7.132, -0.276, 13.392], [-7.34, 1.936, 13.701], [-17.376, -4.663, 13.436], [-14.072, 1.886, 13.692], [-5.191, -1.147, 13.807], [-18.674, -1.214, 13.684], [-11.906, -1.212, 13.808], [-2.332, -0.199, 14.317], [-15.791, -0.449, 14.332], [-9.087, -0.67, 14.296], [-17.957, 5.564, 15.91], [-16.244, 2.339, 15.902], [-17.171, -0.228, 15.877], [-18.856, 3.006, 15.912], [-19.733, 0.501, 15.925], [-20.662, -2.164, 15.757], [-21.492, 3.73, 15.908], [-22.374, 1.226, 15.84], [-23.266, -1.409, 15.861], [-24.124, -3.917, 15.722], [-25.046, 1.918, 15.884], [-25.889, -0.624, 15.824], [-26.776, -3.193, 15.89], [-27.702, -5.675, 15.898], [-28.519, 0.146, 15.948], [-29.453, -2.415, 15.798], [-13.5, 1.649, 15.709], [-15.357, 4.851, 15.832], [-12.729, -0.032, 17.667], [-14.454, 3.236, 17.665], [-15.336, 0.669, 17.707], [-17.083, 3.954, 17.703], [-17.939, 1.397, 17.736], [-18.863, -1.169, 17.666], [-19.752, 4.66, 17.731], [-20.655, 2.114, 17.703], [-21.49, -0.468, 17.688], [-22.399, -3.006, 17.699], [-23.287, 2.834, 17.679], [-24.147, 0.284, 17.716], [-24.981, -2.295, 17.657], [-25.944, -4.795, 17.715], [-26.773, 0.996, 17.678], [-27.651, -1.533, 17.717], [-28.623, -4.056, 17.672], [-30.357, -0.797, 17.717], [-17.963, 5.582, 19.564], [-16.213, 2.3, 19.564], [-17.104, -0.254, 19.564], [-18.854, 3.029, 19.564], [-19.744, 0.476, 19.564], [-20.634, -2.078, 19.564], [-21.494, 3.759, 19.564], [-22.384, 1.205, 19.564], [-23.275, -1.348, 19.564], [-24.165, -3.901, 19.564], [-25.025, 1.935, 19.564], [-25.915, -0.618, 19.564], [-26.806, -3.172, 19.564], [-27.696, -5.725, 19.564], [-28.556, 0.111, 19.564], [-29.446, -2.442, 19.564], [-13.573, 1.57, 19.564], [-15.323, 4.853, 19.564], [-12.698, -0.071, 21.458], [-14.448, 3.212, 21.458], [-15.338, 0.658, 21.458], [-17.088, 3.941, 21.458], [-17.979, 1.388, 21.458], [-18.869, -1.166, 21.458], [-19.729, 4.671, 21.458], [-20.619, 2.117, 21.458], [-21.51, -0.436, 21.458], [-22.4, -2.989, 21.458], [-23.26, 2.847, 21.458], [-24.15, 0.293, 21.458], [-25.04, -2.26, 21.458], [-25.931, -4.813, 21.458], [-26.79, 1.023, 21.458], [-27.681, -1.53, 21.458], [-28.571, -4.084, 21.458], [-30.321, -0.801, 21.458]]}, "run_times": ["search of a film's placings with PET-MAD (180 atoms): 103 s on 16 vCPUs (Intel Xeon).", "r²SCAN+rVV10 relaxation of a slab, 5 runs (72 to 180 atoms): 43 to 1,060 s each on 16 vCPUs (AMD EPYC, Intel Xeon).", "r²SCAN+rVV10 levels of a slab (180 atoms): 240 s on 16 vCPUs (Intel Xeon)."]}